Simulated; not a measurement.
{"formula": "Pd4PtAg", "space_group": "Fddd", "property": "electric field gradients and quadrupole couplings", "method": {"name": "r²SCAN", "program": "our DFT code", "known_error": "These runs use our DFT code's usual PAW data, as the ground state did."}, "notes": ["The gradients are for atoms at rest. Vzz is the tensor's principal value of largest size. A coupling is the size of eQVzz/h, for the isotope's tabulated quadrupole moment Q (Stone, IAEA, INDC(NDS)-0833, 2021). A site's number counts its element's sites in the structure's order.", "Spin–orbit coupling is left out, which can move the gradients at and beside Pt. In our tests it moved some heavy elements' by next to nothing, and Bi's in Bi₂Se₃ by over half.", "We haven't compared a gradient at Pt with measurement, so the known error doesn't cover it.", "The gradients are those of the magnetic state, whose order, uneven filling of the orbitals or slight distortion can give a site a gradient or an asymmetry that the structure's symmetry forbids. Where it makes a site's atoms differ, the largest is given. An NQR line leaves out the hyperfine field of that order, which would split it.", "The remaining notes are on the crystal's structure and ground state.", "The magnetic orders were compared without spin–orbit coupling, which is strong on Pt, and can change which is lowest."], "caution": "Some of these results are doubtful; see the notes after them.", "values": {"sites": {"Pd1": {"Vzz_1e21_V_per_m2": -1.16, "asymmetry": 0.21, "isotope": "105Pd", "quadrupole_coupling_size_MHz": 18.5, "highest_NQR_line_MHz": 5.5}, "Pd2": {"Vzz_1e21_V_per_m2": 1.7, "asymmetry": 0.93, "isotope": "105Pd", "quadrupole_coupling_size_MHz": 27.2, "highest_NQR_line_MHz": 7.28}, "Pt": {"Vzz_1e21_V_per_m2": -4.18, "asymmetry": 0.07, "Vzz_axis": "along a (towards a neighbouring Ag)"}, "Ag": {"Vzz_1e21_V_per_m2": -1.72, "asymmetry": 0.18}}}, "structure": {"origin_choice": 2, "cell": {"a": 5.61, "b": 7.85, "c": 16.711}, "sites": [["Pd", "16g", 0.125, 0.125, 0.2892], ["Pd", "16g", 0.125, 0.125, 0.4559], ["Pt", "8a", 0.125, 0.125, 0.125], ["Ag", "8b", 0.125, 0.125, 0.625]], "relaxed_in": "r²SCAN", "starting_structure": "a calculated one from the Alexandria database"}, "ground_state": {"method": "r²SCAN", "program": "our DFT code", "energy_above_hull_meV_per_atom": 20, "magnetic_order": "ferromagnetic"}, "notes_on_the_results": {"notes": ["By Löwdin's projections in our DFT code, Pt's d orbitals hold 9.00 electrons, and dxy + dx²−y² − (dxz + dyz)/2 − dz² is −0.11, with z along the axis of Vzz. These counts move charge from anions to cations, so they compare only between sites with like neighbours, and to about 0.03 electron. A positive imbalance makes Vzz more positive, but uneven p orbitals, which aren't counted, often outweigh it.", "The gradient at Pd1, Pd2 and Pt is what is left of large parts that cancel. In our repeats of gradients over 0.3 × 10²¹ V/m² that passed our other checks, our DFT code's and VASP's sizes differed by over a quarter at 3 of 36 sites of Pd.", "At Pd1, Pd2 and Ag, a coarser mesh of k-points may change the gradient by up to a quarter, or by 0.04 × 10²¹ V/m² where it is small.", "Where the asymmetry is near 1, Vzz's sign and axis say little.", "The remaining notes are on the crystal's structure and ground state.", "DFT often gives a metal weak moments that the real one lacks, so this one's may not be real.", "Spin–orbit coupling takes the ground state's density of states at the Fermi level from 0.98 to 1.21 per eV per atom. So large a change may come from a sharp peak, and is then unreliable.", "Spin–orbit coupling takes the ground state's largest spin moment from 0.43 to 0.30 μB."]}, "run_times": {"this_property": ["Our DFT code, r²SCAN single point with electric field gradients (12 atoms, 1,080 k-points, spin-polarised): 80 s on 16 vCPUs (Intel Xeon).", "Our DFT code, r²SCAN single point with electric field gradients on a coarser k-mesh as a check (12 atoms, 495 k-points, spin-polarised): 51 s on 16 vCPUs (Intel Xeon).", "Our DFT code, r²SCAN single point (12 atoms, 495 k-points, spin-polarised): 99 s on 16 vCPUs (Intel Xeon).", "Together these used 61 vCPU-minutes."]}}